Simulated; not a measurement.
{"formula": "TlMnPuCl6", "space_group": "P-31c", "property": "orbital make-up of the electronic states", "method": {"name": "r²SCAN+U (U = 1.7 eV on Mn and 1 eV on Pu), with Löwdin's projections of the states", "program": "dft", "known_error": "We haven't tested it with a U on an f shell, and without a U another choice of orbitals often changes a share by 10 to 60% of itself, and typically moves a centre by 0.1 eV, or by 0.3 for an early metal's d and 0.7 for a metal's p."}, "notes": ["The DFT code projects the states on free atoms' orbitals, made orthogonal by Löwdin's method, and our own script averages over energy, so counts and shares are approximate.", "A shell's centre is the mean energy of the middle 80% of its filled states, over all its element's atoms, and its marks are the means around their 10% and 90% points. Its count includes its share of the bonds, so a formally empty shell has one too.", "Energies are from the valence-band top, and states are counted down to −12 eV, or −17 for Tl 6s, Tl 6p, Pu 6d and Cl 3p. A shell may have gaps between its marks, so its centre is a mean and needn't be a level. Weight in a distant band can pull a mark far out, and the centre too.", "The U lowers the filled states of the shell that it acts on and raises the empty ones, so these figures depend on its size.", "In reality the 5f states of Pu are much changed by spin–orbit coupling and by correlation, which are left out, so their figures are only a rough guide.", "The shares of the highest filled and the lowest empty state are means over any states that are degenerate with them. Those within 0.3 eV can differ, since a flatter band nearby can outweigh that state.", "The rest of the states lies in shells that aren't named, such as most elements' outer s, or in no orbital, as between the atoms. Most metals' empty p shells aren't projected on, so their neighbours' counts and shares take in part of that weight.", "The d shell of Pu is wide enough to take in part of the neighbours' states, so its weight in the filled states can be too high.", "These states are calculated without spin–orbit coupling, which would split Tl 6p.", "The remaining notes are on the crystal's structure and ground state.", "In our tests on five chlorides and bromides, the gap in r²SCAN with a U was up to 1.5 eV too narrow.", "With spin–orbit coupling a gap in r²SCAN+U is usually too narrow, so it needn't be nearer the real one than the gap without.", "r²SCAN+U can choose the wrong magnetic order, or give one to a crystal that really has none."], "caution": "The crystal's structure or ground state is in some doubt; see the notes after the results.", "values": {"filled_shells": {"Tl 6s": {"electrons_per_atom": 2.0, "centre_eV": -3.69, "lower_mark_eV": -5.1, "upper_mark_eV": -1.3}, "Tl 6p": {"electrons_per_atom": 0.6, "centre_eV": null, "lower_mark_eV": null, "upper_mark_eV": -2.0}, "Mn 3d": {"electrons_per_atom": 5.2, "centre_eV": -3.37, "lower_mark_eV": -4.4, "upper_mark_eV": -1.2}, "Pu 6d": {"electrons_per_atom": 1.7, "centre_eV": null, "lower_mark_eV": null, "upper_mark_eV": -2.3}, "Pu 5f": {"electrons_per_atom": 5.2, "centre_eV": -0.55, "lower_mark_eV": -2.2, "upper_mark_eV": 0.0}, "Cl 3p": {"electrons_per_atom": 5.5, "centre_eV": -2.8, "lower_mark_eV": -4.2, "upper_mark_eV": -1.7}}, "shares_within_0.3_eV_of_the_valence_band_top_percent": {"Pu 5f": 92, "Cl 3p": 7, "the rest": 1}, "shares_within_0.3_eV_of_the_conduction_band_bottom_percent": {"Pu 5f": 92, "Cl 3p": 6, "Mn 3d": 1, "the rest": 1}, "shares_of_the_highest_filled_state_percent": {"Pu 5f": 98, "Cl 3p": 2, "the rest": 1}, "shares_of_the_lowest_empty_state_percent": {"Pu 5f": 93, "Cl 3p": 4, "Mn 3d": 1, "Pu 6d": 1, "the rest": 1}}, "structure": {"cell": {"a": 6.918, "c": 13.703}, "sites": [["Tl", "2b", 0, 0, 0], ["Mn", "2c", "1/3", "2/3", 0.25], ["Pu", "2d", "2/3", "1/3", 0.25], ["Cl", "12i", 0.0198, 0.3795, 0.1417]], "relaxed_in": "r²SCAN+U (U = 1.7 eV on Mn and 1 eV on Pu)", "starting_structure": "a calculated one from the Alexandria database"}, "ground_state": {"method": "r²SCAN+U", "program": "dft", "energy_above_hull_meV_per_atom": 33, "magnetic_order": "antiferromagnetic"}, "notes_on_the_results": {"notes": ["Part of Tl 6p lies far down, among the s bands, which pull its lower mark down to −14.9 eV, and can pull its centre too, which comes out at −5.33 eV, so neither is given as a value.", "Part of Pu 6d lies far down, among the s bands, which pull its lower mark down to −15.0 eV, and can pull its centre too, which comes out at −5.99 eV, so neither is given as a value.", "The remaining notes are on the crystal's structure and ground state.", "The ground state's moments on plutonium are the spins alone, without the orbital moments that spin–orbit coupling brings. The real moments on plutonium, and their order, may be quite different, or they may vanish.", "An order of the f orbitals strains the crystal by up to 0.2% and shifts atoms by up to 0.02 Å, which is averaged out in the structure that is given.", "The electrons with a U may settle in several states, and this is the lowest that a search found in this cell."]}, "run_times": {"this_property": ["r²SCAN+U single point with density of states (18 atoms, 75 k-points, 400-point k-mesh for the density of states, spin-polarised): 3.6 min on 16 vCPUs (AMD EPYC)."]}}